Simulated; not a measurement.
{"series": "an adatom's exchange into the top layer, as the face changes (dopant: Zn; its sublattice: cation sites; crystal: InN; cover: none)", "what_changes": "the face", "about": "These values are gathered from the members' own records, and the series may have further members that aren't given here. A pair of members is compared in the methods that have both. The methods disagree on it if two put it in opposite orders, each by more than any stated margin, and it's otherwise too close to tell if one is within that margin. Signs are counted likewise. A percentage is null where the mean size is within the margin. Agreement between methods doesn't show that they're right.", "quantities": [{"quantity": "the barrier from the lowest earlier minimum on the surface to the saddle, in eV", "methods_and_checks": ["Plane-wave PAW DFT on slabs in the DFT code, with no zero-point terms. A learned potential proposed the structures, r²SCAN+rVV10 converged them, and any other method is a single point on those. This sort of step hasn't been checked against measurements. Where 17 of our saddles' energies from the gas were set against experiments, mostly for small molecules on silicon and metals, r²SCAN+rVV10 was off by 0.38 eV on average (70% of their mean size), and too low in 16. On the same structures the error was 0.30 eV (55%) in rev-vdW-DF2, 0.28 eV (51%) in RPBE. RPBE has no dispersion term, so can put a state that dispersion binds, as it does a large adsorbed molecule, far too high. The methods' agreement is therefore also counted without it."], "members": [{"member": "(10-10)", "r²SCAN+rVV10": 0.89, "HSE06-D3(BJ)": 0.98, "rev-vdW-DF2": 0.9, "RPBE": 0.88}, {"member": "(11-20)", "r²SCAN+rVV10": 1.21, "HSE06-D3(BJ)": 1.34, "rev-vdW-DF2": 1.2, "RPBE": 1.22}], "agreement": {"margin": 0.03, "all methods but RPBE": {"on_each_member's_sign": {"agree": 2, "disagree": 0}, "on_each_pair's_order": {"agree": 1, "disagree": 0}}, "all methods": {"on_each_member's_sign": {"agree": 2, "disagree": 0}, "on_each_pair's_order": {"agree": 1, "disagree": 0}}, "HSE06-D3(BJ) against r²SCAN+rVV10": {"on_each_member's_sign": {"agree": 2, "disagree": 0}, "on_each_pair's_order": {"agree": 1, "disagree": 0}, "mean_difference": 0.11, "mean_absolute_difference_as_percent_of_the_mean_size": 10.5, "mean_absolute_difference_in_changes_between_members_as_percent_of_their_mean_size": 12.5}, "rev-vdW-DF2 against r²SCAN+rVV10": {"on_each_member's_sign": {"agree": 2, "disagree": 0}, "on_each_pair's_order": {"agree": 1, "disagree": 0}, "mean_difference": 0.0, "mean_absolute_difference_as_percent_of_the_mean_size": 1.0, "mean_absolute_difference_in_changes_between_members_as_percent_of_their_mean_size": 6.3}, "RPBE against r²SCAN+rVV10": {"on_each_member's_sign": {"agree": 2, "disagree": 0}, "on_each_pair's_order": {"agree": 1, "disagree": 0}, "mean_difference": 0.0, "mean_absolute_difference_as_percent_of_the_mean_size": 1.0, "mean_absolute_difference_in_changes_between_members_as_percent_of_their_mean_size": 6.3}}}, {"quantity": "the largest rise on the whole way from the reactants to the products, any desorption included, in eV", "methods_and_checks": ["Plane-wave PAW DFT on slabs in the DFT code, with no zero-point terms. A learned potential proposed the structures, r²SCAN+rVV10 converged them, and any other method is a single point on those. This sort of step hasn't been checked against measurements. Where 17 of our saddles' energies from the gas were set against experiments, mostly for small molecules on silicon and metals, r²SCAN+rVV10 was off by 0.38 eV on average (70% of their mean size), and too low in 16. On the same structures the error was 0.30 eV (55%) in rev-vdW-DF2, 0.28 eV (51%) in RPBE. RPBE has no dispersion term, so can put a state that dispersion binds, as it does a large adsorbed molecule, far too high. The methods' agreement is therefore also counted without it."], "members": [{"member": "(10-10)", "r²SCAN+rVV10": 0.89, "HSE06-D3(BJ)": 0.98, "rev-vdW-DF2": 0.9, "RPBE": 0.88}, {"member": "(11-20)", "r²SCAN+rVV10": 1.21, "HSE06-D3(BJ)": 1.34, "rev-vdW-DF2": 1.2, "RPBE": 1.22}], "agreement": {"margin": 0.03, "all methods but RPBE": {"on_each_member's_sign": {"agree": 2, "disagree": 0}, "on_each_pair's_order": {"agree": 1, "disagree": 0}}, "all methods": {"on_each_member's_sign": {"agree": 2, "disagree": 0}, "on_each_pair's_order": {"agree": 1, "disagree": 0}}, "HSE06-D3(BJ) against r²SCAN+rVV10": {"on_each_member's_sign": {"agree": 2, "disagree": 0}, "on_each_pair's_order": {"agree": 1, "disagree": 0}, "mean_difference": 0.11, "mean_absolute_difference_as_percent_of_the_mean_size": 10.5, "mean_absolute_difference_in_changes_between_members_as_percent_of_their_mean_size": 12.5}, "rev-vdW-DF2 against r²SCAN+rVV10": {"on_each_member's_sign": {"agree": 2, "disagree": 0}, "on_each_pair's_order": {"agree": 1, "disagree": 0}, "mean_difference": 0.0, "mean_absolute_difference_as_percent_of_the_mean_size": 1.0, "mean_absolute_difference_in_changes_between_members_as_percent_of_their_mean_size": 6.3}, "RPBE against r²SCAN+rVV10": {"on_each_member's_sign": {"agree": 2, "disagree": 0}, "on_each_pair's_order": {"agree": 1, "disagree": 0}, "mean_difference": 0.0, "mean_absolute_difference_as_percent_of_the_mean_size": 1.0, "mean_absolute_difference_in_changes_between_members_as_percent_of_their_mean_size": 6.3}}}, {"quantity": "the reaction energy, in eV", "methods_and_checks": ["Plane-wave PAW DFT on slabs in the DFT code, with no zero-point terms. A learned potential proposed the structures, r²SCAN+rVV10 converged them, and any other method is a single point on those. This sort of step hasn't been checked against measurements. Where 17 of our saddles' energies from the gas were set against experiments, mostly for small molecules on silicon and metals, r²SCAN+rVV10 was off by 0.38 eV on average (70% of their mean size), and too low in 16. On the same structures the error was 0.30 eV (55%) in rev-vdW-DF2, 0.28 eV (51%) in RPBE. RPBE has no dispersion term, so can put a state that dispersion binds, as it does a large adsorbed molecule, far too high. The methods' agreement is therefore also counted without it."], "members": [{"member": "(10-10)", "r²SCAN+rVV10": -0.67, "HSE06-D3(BJ)": -0.65, "rev-vdW-DF2": -0.75, "RPBE": -0.81}, {"member": "(11-20)", "r²SCAN+rVV10": -0.43, "HSE06-D3(BJ)": -0.41, "rev-vdW-DF2": -0.46, "RPBE": -0.45}], "agreement": {"margin": 0.03, "all methods but RPBE": {"on_each_member's_sign": {"agree": 2, "disagree": 0}, "on_each_pair's_order": {"agree": 1, "disagree": 0}}, "all methods": {"on_each_member's_sign": {"agree": 2, "disagree": 0}, "on_each_pair's_order": {"agree": 1, "disagree": 0}}, "HSE06-D3(BJ) against r²SCAN+rVV10": {"on_each_member's_sign": {"agree": 2, "disagree": 0}, "on_each_pair's_order": {"agree": 1, "disagree": 0}, "mean_difference": 0.02, "mean_absolute_difference_as_percent_of_the_mean_size": 3.6, "mean_absolute_difference_in_changes_between_members_as_percent_of_their_mean_size": 0.0}, "rev-vdW-DF2 against r²SCAN+rVV10": {"on_each_member's_sign": {"agree": 2, "disagree": 0}, "on_each_pair's_order": {"agree": 1, "disagree": 0}, "mean_difference": -0.055, "mean_absolute_difference_as_percent_of_the_mean_size": 10.0, "mean_absolute_difference_in_changes_between_members_as_percent_of_their_mean_size": 20.8}, "RPBE against r²SCAN+rVV10": {"on_each_member's_sign": {"agree": 2, "disagree": 0}, "on_each_pair's_order": {"agree": 1, "disagree": 0}, "mean_difference": -0.08, "mean_absolute_difference_as_percent_of_the_mean_size": 14.5, "mean_absolute_difference_in_changes_between_members_as_percent_of_their_mean_size": 50.0}}}]}